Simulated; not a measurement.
{"material": "amorphous Si₅₄Y₂₉Ca₁₇ oxide", "family": "silicate glasses and oxynitrides", "design": {"base": "Si", "second": "Ca", "second_percent": 17, "third": "Y", "third_percent": 29, "fourth": null, "fourth_percent": 0, "nitrogen": 0}, "nominal_atomic_percent": {"Ca": 6.33, "O": 62.76, "Si": 20.11, "Y": 10.8}, "method": "The learned potential PET-MAD-S 1.6 cooled 6 melts of about 99 atoms (starting temperature 4000 to 4100 K) at 88 to 91 K/ps, with its pressure corrected to DFT's, to 45% of their starting temperature, and then to 300 K in a few ps. r²SCAN+rVV10 then relaxed each glass's atoms and volume at 0 K. Springs kept the hot anions from pairing. So fast a quench leaves more disorder than a real glass has, and the composition may really crystallise or unmix. VASP then calculated the cells in r²SCAN+rVV10 at one k-point, without spin. A cell counts as relaxed if no force is over 0.15 eV/Å. A learned potential proposes how the ions follow a strain or a field, and directions in which it slides are pinned. That can leave one cell's modulus a fifth too high. The moduli are Voigt's averages, an upper bound. Neighbours are counted within 1.32 times the cation's usual distance to its three nearest anions, and their means are over the cations. The mean bond length averages each kind of bond's median. The formation energy is from the elements' crystals and molecules, whose runs had their own cutoff and k-meshes, with no correction. The electrons' responses are plain r²SCAN's. The spectrum is of independent electrons on a finer mesh, with the empty bands raised by HSE06's shift. Tauc's line is fitted where α is 30,000 to 200,000 per cm, and no gap is given where it ends well below the cells' lowest transitions. The index is at 633 nm, from ε∞ in a finite field, with that spectrum's dispersion.", "check_against_measurements": {"summary": "Against measurements on dense films and bulk glasses of oxides and oxynitrides, this method's mean error, and its root-mean-square error in a change, were: density 1% low and 5% (45 cases); Young's modulus 18% low and 21% (29 cases); index 1% high and 3% (34 cases); dielectric constant κ 3% low and 37% (76 cases); Tauc gap 13% low and 23% (31 cases, and 1 with no value). Over amorphous materials of all sorts, they were 1% high and 2% for 50 bond lengths, and 1% high and 13% for 53 coordination numbers. No formation energy or thermal conductivity was compared.", "properties": {"density": {"bar": "met", "least_change_taken_as_resolved": "12%"}, "Young's modulus": {"bar": "missed, with an error in a change of 21% (23% among films), against a bar of 11% and 64% for predicting no change", "least_change_taken_as_resolved": "26%"}, "refractive index": {"bar": "missed, with an error in a change of 4.1% among films, against a bar of 3.5% and 19% for predicting no change", "least_change_taken_as_resolved": "7%"}, "dielectric constant κ": {"bar": "missed, with an error in a change of 37% (45% among films), against a bar of 15% and 90% for predicting no change", "least_change_taken_as_resolved": "57%"}, "Tauc gap": {"bar": "missed, with an error in a change of 23%, against a bar of 9% and 39% for predicting no change", "least_change_taken_as_resolved": "26%"}, "mean bond length": {"bar": "missed, with an error in a change of 2.7% among films, against a bar of 2% and 22% for predicting no change", "least_change_taken_as_resolved": "4%"}, "mean coordination number": {"bar": "missed, with an error in a change of 13% (15% among films), against a bar of 10% and 69% for predicting no change", "least_change_taken_as_resolved": "17%"}}}, "density_g_per_cm3": {"mean": 3.346, "standard_error": 0.017, "cells": 6}, "youngs_modulus_gpa": {"mean": 74.688, "standard_error": 2.396, "cells": 6}, "refractive_index": {"mean": 1.681, "standard_error": 0.004, "cells": 4}, "static_dielectric_constant": {"mean": 8.986, "standard_error": 0.382, "cells": 4}, "tauc_gap_ev": {"mean": 6.464, "standard_error": 0.02, "cells": 4}, "mean_coordination": {"mean": 5.027, "standard_error": 0.035, "cells": 6}, "mean_bond_length_angstrom": {"mean": 2.033, "standard_error": 0.003, "cells": 6}, "formation_energy_ev_per_atom": {"mean": -3.315, "standard_error": 0.006, "cells": 6}, "reuss_lower_bound_on_youngs_modulus_gpa": 62.817, "neighbours": {"Ca": {"O": {"number": 6.079, "median_distance_angstrom": 2.391}}, "O": {"Ca": {"number": 0.618, "median_distance_angstrom": 2.391}, "Si": {"number": 1.283, "median_distance_angstrom": 1.628}, "Y": {"number": 1.083, "median_distance_angstrom": 2.309}}, "Si": {"O": {"number": 4.0, "median_distance_angstrom": 1.628}}, "Y": {"O": {"number": 6.328, "median_distance_angstrom": 2.309}}}, "spectrum": {"note": "Near and below the gap it includes the defect states that so fast a quench leaves.", "photon_energy_ev": [5.5, 6.0, 6.5, 7.0, 7.5, 8.0, 8.5, 9.0, 9.5], "epsilon_2": [0.0, 0.005, 0.039, 0.164, 0.484, 1.071, 1.662, 2.253, 2.735]}, "notes_on_the_results": {"remarks": ["HSE06's highest filled and lowest empty levels at Γ, which may be a defect's, lie 5.88, 5.74, 5.63, 5.61 eV apart in the cells. It puts the six levels on each side of the gap 1.18 eV further apart, on average, than r²SCAN does.", "Tauc's line is fitted to the cells' mean r²SCAN spectrum of independent electrons, raised by that much, where α is 30,000 to 200,000 cm⁻¹. α first reaches 10,000 cm⁻¹ at 6.60 eV and 100,000 cm⁻¹ at 7.60 eV.", "The cells' own indices are 1.670, 1.687, 1.685, 1.681, and those cells' mean density is 3.351 g/cm³."]}, "run_times": ["melt and quench on the learned potential PET-MAD-S 1.6 (with VASP's single points, to correct its pressure), 6 runs (97 to 102 atoms): 4,463 to 6,439 s each on 4 vCPUs (AMD EPYC, Intel Xeon).", "r²SCAN+rVV10 relaxation in VASP, 6 runs (97 to 102 atoms): 356 to 1,534 s each on 16 vCPUs (AMD EPYC, Intel Xeon).", "r²SCAN response to a field in VASP, 4 runs (97 to 102 atoms): 1,957 to 4,310 s each on 16 vCPUs (AMD EPYC).", "r²SCAN response to a field in VASP (again, by damped steps, as the Born charges had missed their sum rule) (97 atoms): 3,034 s on 16 vCPUs (AMD EPYC).", "r²SCAN+rVV10 force constants in VASP, 4 runs (97 to 102 atoms): 486 to 1,407 s each on 16 vCPUs (AMD EPYC, Intel Xeon).", "r²SCAN+rVV10 elastic constants in VASP, 6 runs (97 to 102 atoms): 770 to 2,936 s each on 16 vCPUs (AMD EPYC, Intel Xeon).", "HSE06 levels in VASP, 4 runs (97 to 102 atoms): 208 to 287 s each on 16 vCPUs (AMD EPYC).", "r²SCAN optical spectrum in VASP, 4 runs (97 to 102 atoms): 745 to 921 s each on 16 vCPUs (AMD EPYC)."]}